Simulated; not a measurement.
{"formula": "BaMg2Si2O7", "space_group": "C2/c", "property": "surface energy and band edges", "of": {"face": "(1 1 0)", "termination": "half a plane of O, with O at 0.36 Å beneath it as cut"}, "method": {"name": "r²SCAN on a slab, with HSE06 for the band edges that are marked so", "program": "dft", "known_error": "In our tests on ten faces, ionisation energies were on average 0.4 eV off in HSE06 and 0.8 in r²SCAN, and up to 1.1 and 1.7 too low (MgO), and seven faces' affinities 0.3 and 0.4 eV off on average, and up to 0.9 and 1.2; the surface energy is untested."}, "notes": ["The band edges are the crystal's own, and leave out the face's states in the gap.", "The cut leaves half of one plane on each side, and a face that ends in a whole plane can have very different values.", "The slab is bare and stoichiometric. A learned potential (PET-OMat) chose its cut and starting positions, from which r²SCAN relaxed it, with its middle held. A reconstruction may have been missed.", "The remaining notes are on the crystal's structure and ground state.", "The gap in r²SCAN is typically 20 to 30% too narrow, by our tests."], "values": {"surface_energy_J_per_m2": 0.93, "ionisation_energy_eV": 7.21, "electron_affinity_eV": 1.76, "ionisation_energy_hse06_eV": 8.0, "electron_affinity_hse06_eV": 1.52, "gap_at_face_eV": 4.17, "filled_surface_states_above_valence_top_eV": 1.15, "empty_surface_states_below_conduction_bottom_eV": 0.13, "tensile_surface_stress_averaged_over_directions_N_per_m": 0.0, "outer_atoms_move_out_from_slab_middle_A": {"O": -0.11}}, "structure": {"cell": {"a": 7.245, "b": 12.688, "c": 13.755, "beta": 90.21}, "sites": [["Ba", "8f", 0.1996, 0.0179, 0.1204], ["Mg", "4e", 0, 0.2293, 0.25], ["Mg", "4e", 0, 0.7691, 0.25], ["Mg", "8f", 0.0391, 0.235, 0.5095], ["Si", "8f", 0.1762, 0.3957, 0.6207], ["Si", "8f", 0.2142, 0.3729, 0.1337], ["O", "8f", 0.0049, 0.3204, 0.8654], ["O", "8f", 0.0762, 0.2741, 0.1138], ["O", "8f", 0.0911, 0.483, 0.1204], ["O", "8f", 0.1148, 0.1158, 0.9408], ["O", "8f", 0.1704, 0.1151, 0.2957], ["O", "8f", 0.222, 0.1418, 0.7536], ["O", "8f", 0.2514, 0.1394, 0.486]], "relaxed_in": "r²SCAN", "starting_structure": "a measured one from the Crystallography Open Database", "slab": {"atoms": 144, "thickness_A": 18.9, "surface_cell": {"a": 7.31, "b": 13.76, "gamma": 89.9}}}, "ground_state": {"method": "r²SCAN", "program": "dft", "energy_above_hull_meV_per_atom": 3, "magnetic_order": "none"}, "notes_on_the_results": {"notes": ["The cut breaks 8.0 Ba–O (2.96 to 3.17 Å) and 8.0 Mg–O (1.97 to 2.00 Å) bonds per nm², besides 2.0 Ba–O (3.37 Å) contacts, for the two new faces together."]}, "run_times": {"this_property": ["The learned potential PET-OMat, first guess at the structure, which DFT may not use (48 atoms): 16 s on 4 vCPUs (AMD EPYC).", "The learned potential PET-OMat, screening and relaxations of candidate slabs, 5 runs: from 8 s (at most 128 atoms) to 26 min (at most 200 atoms, 9 faces) on 16 vCPUs, summing to 48 min.", "r²SCAN relaxation in a fixed cell, 8 runs (cell with vacuum): from 31 s (48 atoms, 9 k-points, 7 steps) to 3.1 min (240 atoms, 3 k-points, 7 steps) on 16 vCPUs (AMD EPYC), summing to 14 min.", "r²SCAN single point, 12 runs: from 8 s (48 atoms, 4 k-points, cell with vacuum) to 2.9 min (240 atoms, 6 k-points, cell with vacuum) on 16 vCPUs (AMD EPYC), summing to 13 min.", "r²SCAN single point, 3 runs: from 37 s (48 atoms, 36 k-points) to 2.0 min (96 atoms, 6 k-points, cell with vacuum) on 4 vCPUs (AMD EPYC), summing to 3.3 min.", "r²SCAN single point with band energies, 4 runs (cell with vacuum): from 65 s (96 atoms, 9 k-points, bands at 20 k-points) to 5.7 min (240 atoms, 6 k-points, bands at 11 k-points) on 16 vCPUs (AMD EPYC), summing to 15 min.", "r²SCAN single point with band energies, 2 runs (48 atoms, 12 k-points, bands at 1 k-point): 21 to 24 s each on 4 vCPUs (AMD EPYC).", "HSE06 single point (48 atoms, 12 k-points): 28 s on 16 vCPUs (AMD EPYC).", "HSE06 single point, 4 runs (cell with vacuum): from 41 s (48 atoms, 4 k-points) to 3.2 min (144 atoms, 2 k-points) on 16 vCPUs (AMD EPYC), summing to 8.6 min.", "Together these used 26 vCPU-hours.", "These runs were for 4 cuts of its faces together."]}}